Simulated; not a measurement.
{"formula": "Ba5Ta4O15", "space_group": "P-3m1", "property": "barrier to an ion's migration", "of": {"ion": "Ba", "charge": 2, "mechanism": "vacancy", "path": "the easiest"}, "method": {"name": "HSE06 in a supercell, on paths from nudged elastic bands in the learned potential PET-MAD", "program": "The DFT code, with UPET 0.3.1 and ASE 3.30 for the paths", "known_error": "In our tests on 21 barriers of charged defects in insulators, nearly all of them vacancies, HSE06 missed the measured one by 0.16 eV on average and was too low in 17, where r²SCAN missed by 0.13 eV."}, "notes": ["The barrier is the least energy, above the lowest form of one isolated vacancy, at which the hops that were found join into an endless path. The energy to make the vacancy, its binding to other defects, and zero-point motion are left out.", "The supercell has 72 atoms and repeats every 10.0 Å, with the crystal's lattice held. The vacancy is made by removing Ba²⁺, against a uniform background charge, so no polaron goes with it. The lattice is r²SCAN's, and HSE06's own could give another barrier. The potential has no notion of charge, so its own energies may be those of another charge.", "The potential's own values come from structures that the learned potential PET-MAD relaxed and DFT didn't. The potential was trained on r²SCAN, and has no notion of charge.", "HSE06 samples the supercell's whole zone with one special k-point.", "An element's sites are numbered in the order in which the structure lists them.", "Fixed settings of the search for hops, unless a run says otherwise: BFGS relaxes the defect's forms to 0.015 eV/Å or for 150 steps, whichever comes first. A band starts with 5 to 9 images between its ends, and has springs of 1 eV/Å² and the improved tangent. FIRE moves it to 0.3 eV/Å or for 25 steps, and then, with its top image climbing and looser limits for the others, to 0.04 eV/Å or for 80 steps. A band that passes a resting place is split there. A top image that hasn't settled is then moved on its own, by BFGS. A hop is given up if its ends relax to other places, if over 0.12 eV/Å is left on its top image, or if an atom jumps over 2.2 Å between images. In a larger cell BFGS relaxes each form and saddle to 0.01 eV/Å or for 110 steps, with a saddle kept from moving along its band. Any band still running 120 minutes into the search is stopped, and so is any relaxation at 180 minutes.", "Fixed settings of DFT's correction of a hop: it takes up to 10 quasi-Newton steps, which start from the potential's force constants and move no atom over 0.2 Å. They end once the next is predicted to change the energy by under 0.02 eV, or 0.06 after the last that is allowed, and that change is added. A saddle whose first forces reach 0.15 eV/Å (rms) is also tested by a step off it, if any step is left. HSE06 takes its own such steps after the semilocal functional's, from that one's geometry and force constants wherever it has settled the cell.", "The values leave out spin–orbit coupling.", "The remaining notes are on the crystal's structure and ground state.", "In a wide-gap oxide of Ti, V, Nb, Ta, Mo or W, the gap in r²SCAN is typically 0 to 15% below the measured edge of absorption, by our tests.", "With spin–orbit coupling a gap in r²SCAN is usually too narrow, so it needn't be nearer the real one than the gap without."], "caution": "Some of these results are doubtful; see the notes after them.", "structure": {"cell": {"a": 5.8, "c": 11.85}, "sites": [["Ba", "1a", 0, 0, 0], ["Ba", "2d", "1/3", "2/3", 0.2114], ["Ba", "2d", "1/3", "2/3", 0.5681], ["Ta", "2c", 0, 0, 0.3137], ["Ta", "2d", "1/3", "2/3", 0.8962], ["O", "3e", 0.5, 0, 0], ["O", "6i", 0.1633, 0.8367, 0.3859], ["O", "6i", 0.1689, 0.8311, 0.8093]], "relaxed_in": "r²SCAN", "starting_structure": "a measured one from the Crystallography Open Database"}, "values": {"barrier_eV": 0.99, "path_crosses_the_crystal": "in the ab plane", "hops_calculated_in_DFT": [{"between": "Ba3 and Ba3", "length_Å": 3.72, "saddle_above_the_lowest_form_eV": 0.99}], "energy_above_the_lowest_form_eV": {"Ba1": 0.0, "Ba3": 0.06}, "neighbours_of_the_moving_ion": {"at_the_limiting_saddle": "4 O at 2.47 Å", "nearest_other_atom_there": "O at 3.56 Å", "nearest_O_there_had_they_not_moved": "2.17 Å", "nearest_O_when_it_is_on_its_lattice_site": "9 at 2.75 to 2.95 Å"}, "by_the_learned_potential_alone": {"barrier_without_size_correction_eV": 1.51, "energies_along_the_limiting_hop_without_size_correction_eV": [0.38, 0.64, 1.17, 1.51, 1.15, 0.65, 0.41], "limiting_hop_bows_by_Å": 0.0}}, "ground_state": {"method": "r²SCAN", "program": "dft", "energy_above_hull_meV_per_atom": 0, "magnetic_order": "none"}, "notes_on_the_results": {"notes": ["As the potential relaxes it in this supercell, without DFT, the vacancy is lowest at Ba1. It is 0.38 eV higher at Ba3 and 0.41 eV higher at Ba2.", "The barrier isn't corrected for the strain between the defect and its periodic copies, which is often worth 0.1 eV. The potential's correction, from a cell of 216 atoms (15.5 Å), wasn't applied, since the potential is too far from HSE06 here. By a sum over point charges, the charge's interaction with its copies makes the barrier too high by about 0.9 eV divided by the static permittivity, which wasn't calculated.", "For comparison, r²SCAN by the DFT code puts the limiting saddle 1.41 eV above the same form of the vacancy, in the same supercell, where HSE06 has 0.99. The semilocal functional's forces were already small for the vacancy and the saddle, which it left as the potential had relaxed them.", "On the vacancy as the potential had relaxed it, HSE06 found forces of 0.19 eV/Å (rms), and took 1 step, which moved atoms by up to 0.03 Å. On the saddle as the potential had relaxed it, HSE06 found forces of 0.16 eV/Å (rms), and took 1 step, which moved atoms by up to 0.04 Å.", "In the supercell the potential has 1.51 eV for the saddle that limits its own easiest path, and on the same structures, with no atom moved, a second potential, PET-OMat, has 2.00 eV.", "The search follows a limited number of forms and hops, and can miss a lower path. Of 9 candidate hops, 1 was followed to a saddle."]}, "run_times": {"this_property": ["HSE06 single point, 8 runs: from 7 s (24 atoms, 9 k-points) to 51 s (71 atoms, 1 k-point, charged cell) on 16 vCPUs, summing to 4.4 min.", "r²SCAN single point, 4 runs: from 5 s (24 atoms, 9 k-points) to 23 s (71 atoms, 1 k-point, charged cell) on 4 vCPUs (AMD EPYC), summing to 68 s.", "The learned potential PET-MAD, relaxations and nudged elastic bands for a vacancy's hops (71 atoms, at least 1 path, minima and saddles relaxed again with 215 atoms): 4.0 min on 16 vCPUs (Intel Xeon).", "The learned potential PET-MAD, finite-difference Hessian to precondition DFT's steps, 3 runs (71 atoms): 62 to 77 s each on 4 vCPUs (AMD EPYC), summing to 3.4 min.", "Together these used 2.5 vCPU-hours."]}}